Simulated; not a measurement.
{"series": "The ions of Ti(O)X, in the gas", "what_changes": "the ligand X", "about": "These values are gathered from the members' own records, and the series may have further members that aren't given here. A pair of members is compared in the methods that have both. The methods disagree on it if two put it in opposite orders, each by more than any stated margin, and it's otherwise too close to tell if one is within that margin. Signs are counted likewise. A percentage is null where the mean size is within the margin. Agreement between methods doesn't show that they're right.", "quantities": [{"quantity": "the vertical ionisation energy, in eV", "methods_and_checks": ["Single points in PySCF, in a triple-zeta basis with diffuse functions (quadruple zeta for CCSD(T)), on ωB97X-D3(BJ) structures, with a shared spin–orbit shift and, unless the value is vertical, zero-point energy. A member may never have been made. The check that follows covers only the members that are marked as within it. On 24 measured vertical ionisation energies of transition metals' compounds (d⁰ and d¹⁰ halides and oxides, metallocenes and two carbonyls), ωB97M-V is off by a mean of 0.22 eV (2.3%), which passes the limit of 5% that was set beforehand, as do its trends."], "members": [{"member": "Ti(O)H (X = H)", "note": "ωB97M-V is 0.42 eV from CCSD(T) for this value, so the main value is unsure.", "ωB97M-V": 8.22, "PBE0-D3(BJ)": 8.19, "r²SCAN-D4": 7.97, "B2GP-PLYP-D3(BJ)": 7.77, "CCSD(T)": 7.8}, {"member": "TiOF (X = F)", "note": "ωB97M-V is 0.48 eV from CCSD(T) for this value, so the main value is unsure. In r²SCAN-D4, TiOF slid away from the electronic state that it started in.", "ωB97M-V": 8.67, "PBE0-D3(BJ)": 8.63, "r²SCAN-D4": 8.39, "B2GP-PLYP-D3(BJ)": 8.12, "CCSD(T)": 8.19}, {"member": "TiOCl (X = Cl)", "note": "ωB97M-V is 0.45 eV from CCSD(T) for this value, so the main value is unsure.", "ωB97M-V": 8.79, "PBE0-D3(BJ)": 8.69, "r²SCAN-D4": 8.41, "B2GP-PLYP-D3(BJ)": 8.24, "CCSD(T)": 8.33}, {"member": "TiOBr (X = Br)", "note": "ωB97M-V is 0.48 eV from CCSD(T) for this value, so the main value is unsure.", "ωB97M-V": 8.77, "PBE0-D3(BJ)": 8.63, "r²SCAN-D4": 8.33, "B2GP-PLYP-D3(BJ)": 8.19, "CCSD(T)": 8.29}, {"member": "TiOI (X = I)", "note": "ωB97M-V is 0.53 eV from CCSD(T) for this value, so the main value is unsure. CCSD(T) is unsure, since its triples move it by 0.61 eV for this value.", "ωB97M-V": 8.65, "PBE0-D3(BJ)": 8.46, "r²SCAN-D4": 8.14, "B2GP-PLYP-D3(BJ)": 8.01, "CCSD(T)": 8.12}, {"member": "TiO(OH) (X = OH, hydroxo)", "note": "ωB97M-V is 0.46 eV from CCSD(T) for this value, so the main value is unsure.", "ωB97M-V": 7.92, "PBE0-D3(BJ)": 7.86, "r²SCAN-D4": 7.63, "B2GP-PLYP-D3(BJ)": 7.38, "CCSD(T)": 7.46}], "agreement": {"margin": 0.05, "all methods": {"on_each_member's_sign": {"agree": 6, "disagree": 0}, "on_each_pair's_order": {"agree": 11, "disagree": 1, "too_close_to_tell": 3}}, "PBE0-D3(BJ) against ωB97M-V": {"on_each_member's_sign": {"agree": 6, "disagree": 0}, "on_each_pair's_order": {"agree": 12, "disagree": 0, "too_close_to_tell": 3}, "mean_difference": -0.0933, "mean_absolute_difference_as_percent_of_the_mean_size": 1.1, "mean_absolute_difference_in_changes_between_members_as_percent_of_their_mean_size": 18.9}, "r²SCAN-D4 against ωB97M-V": {"on_each_member's_sign": {"agree": 6, "disagree": 0}, "on_each_pair's_order": {"agree": 11, "disagree": 1, "too_close_to_tell": 3}, "mean_difference": -0.358, "mean_absolute_difference_as_percent_of_the_mean_size": 4.2, "mean_absolute_difference_in_changes_between_members_as_percent_of_their_mean_size": 31.1}, "B2GP-PLYP-D3(BJ) against ωB97M-V": {"on_each_member's_sign": {"agree": 6, "disagree": 0}, "on_each_pair's_order": {"agree": 13, "disagree": 0, "too_close_to_tell": 2}, "mean_difference": -0.552, "mean_absolute_difference_as_percent_of_the_mean_size": 6.5, "mean_absolute_difference_in_changes_between_members_as_percent_of_their_mean_size": 17.8}, "CCSD(T) against ωB97M-V": {"on_each_member's_sign": {"agree": 6, "disagree": 0}, "on_each_pair's_order": {"agree": 13, "disagree": 0, "too_close_to_tell": 2}, "mean_difference": -0.472, "mean_absolute_difference_as_percent_of_the_mean_size": 5.5, "mean_absolute_difference_in_changes_between_members_as_percent_of_their_mean_size": 10.5}}}, {"quantity": "the adiabatic ionisation energy, in eV", "methods_and_checks": ["Single points in PySCF, in a triple-zeta basis with diffuse functions (quadruple zeta for CCSD(T)), on ωB97X-D3(BJ) structures, with a shared spin–orbit shift and, unless the value is vertical, zero-point energy. A member may never have been made. Each ion has the lowest form that any start reached. Other isomers weren't searched for, and may lie lower. The check that follows covers only the members that are marked as within it. On 23 measured adiabatic ionisation energies of transition metals' compounds (small oxides, carbonyls, Cp compounds and three monofluorides), ωB97M-V is off by a mean of 0.22 eV (2.9%), which passes the limit of 5% that was set beforehand, as do its trends."], "members": [{"member": "Ti(O)H (X = H)", "ωB97M-V": 7.76, "PBE0-D3(BJ)": 7.73, "r²SCAN-D4": 7.57, "B2GP-PLYP-D3(BJ)": 7.45, "CCSD(T)": 7.48}, {"member": "TiOF (X = F)", "note": "In r²SCAN-D4, TiOF slid away from the electronic state that it started in.", "ωB97M-V": 7.96, "PBE0-D3(BJ)": 7.89, "r²SCAN-D4": 7.7, "B2GP-PLYP-D3(BJ)": 7.6, "CCSD(T)": 7.65}, {"member": "TiOCl (X = Cl)", "ωB97M-V": 8.17, "PBE0-D3(BJ)": 8.06, "r²SCAN-D4": 7.83, "B2GP-PLYP-D3(BJ)": 7.78, "CCSD(T)": 7.83}, {"member": "TiOBr (X = Br)", "note": "ωB97M-V is 0.35 eV from CCSD(T) for this value, so the main value is unsure.", "ωB97M-V": 8.16, "PBE0-D3(BJ)": 8.02, "r²SCAN-D4": 7.77, "B2GP-PLYP-D3(BJ)": 7.73, "CCSD(T)": 7.8}, {"member": "TiOI (X = I)", "note": "ωB97M-V is 0.40 eV from CCSD(T) for this value, so the main value is unsure.", "ωB97M-V": 8.13, "PBE0-D3(BJ)": 7.95, "r²SCAN-D4": 7.69, "B2GP-PLYP-D3(BJ)": 7.62, "CCSD(T)": 7.73}, {"member": "TiO(OH) (X = OH, hydroxo)", "ωB97M-V": 7.23, "PBE0-D3(BJ)": 7.15, "r²SCAN-D4": 6.97, "B2GP-PLYP-D3(BJ)": 6.86, "CCSD(T)": 6.92}], "agreement": {"margin": 0.05, "all methods": {"on_each_member's_sign": {"agree": 6, "disagree": 0}, "on_each_pair's_order": {"agree": 11, "disagree": 0, "too_close_to_tell": 4}}, "PBE0-D3(BJ) against ωB97M-V": {"on_each_member's_sign": {"agree": 6, "disagree": 0}, "on_each_pair's_order": {"agree": 12, "disagree": 0, "too_close_to_tell": 3}, "mean_difference": -0.102, "mean_absolute_difference_as_percent_of_the_mean_size": 1.3, "mean_absolute_difference_in_changes_between_members_as_percent_of_their_mean_size": 16.3}, "r²SCAN-D4 against ωB97M-V": {"on_each_member's_sign": {"agree": 6, "disagree": 0}, "on_each_pair's_order": {"agree": 11, "disagree": 0, "too_close_to_tell": 4}, "mean_difference": -0.313, "mean_absolute_difference_as_percent_of_the_mean_size": 4.0, "mean_absolute_difference_in_changes_between_members_as_percent_of_their_mean_size": 28.3}, "B2GP-PLYP-D3(BJ) against ωB97M-V": {"on_each_member's_sign": {"agree": 6, "disagree": 0}, "on_each_pair's_order": {"agree": 11, "disagree": 0, "too_close_to_tell": 4}, "mean_difference": -0.395, "mean_absolute_difference_as_percent_of_the_mean_size": 5.0, "mean_absolute_difference_in_changes_between_members_as_percent_of_their_mean_size": 20.3}, "CCSD(T) against ωB97M-V": {"on_each_member's_sign": {"agree": 6, "disagree": 0}, "on_each_pair's_order": {"agree": 12, "disagree": 0, "too_close_to_tell": 3}, "mean_difference": -0.333, "mean_absolute_difference_as_percent_of_the_mean_size": 4.2, "mean_absolute_difference_in_changes_between_members_as_percent_of_their_mean_size": 12.9}}}, {"quantity": "the adiabatic electron affinity, in eV", "methods_and_checks": ["Single points in PySCF, in a triple-zeta basis with diffuse functions (quadruple zeta for CCSD(T)), on ωB97X-D3(BJ) structures, with a shared spin–orbit shift and, unless the value is vertical, zero-point energy. A member may never have been made. Each ion has the lowest form that any start reached. Other isomers weren't searched for, and may lie lower. The check that follows covers only the members that are marked as within it. On 36 measured adiabatic electron affinities of transition metals' compounds (mostly oxides and carbonyls, with only two halides), ωB97M-V is off by a mean of 0.20 eV (9.8%), which passes the limit of 12% that was set beforehand, as do its trends."], "members": [{"member": "Ti(O)H (X = H)", "note": "It's within the check.", "ωB97M-V": 1.05, "PBE0-D3(BJ)": 1.19, "r²SCAN-D4": 1.29, "B2GP-PLYP-D3(BJ)": 1.07, "CCSD(T)": 1.17}, {"member": "TiOF (X = F)", "note": "In r²SCAN-D4, TiOF slid away from the electronic state that it started in. The singlet of TiOF⁻ lies too close to its triplet to be sure of its spin.", "ωB97M-V": 1.31, "PBE0-D3(BJ)": 1.45, "r²SCAN-D4": 1.49, "B2GP-PLYP-D3(BJ)": 1.34, "CCSD(T)": 1.44}, {"member": "TiOCl (X = Cl)", "ωB97M-V": 1.43, "PBE0-D3(BJ)": 1.56, "r²SCAN-D4": 1.63, "B2GP-PLYP-D3(BJ)": 1.46, "CCSD(T)": 1.55}, {"member": "TiOBr (X = Br)", "ωB97M-V": 1.47, "PBE0-D3(BJ)": 1.6, "r²SCAN-D4": 1.67, "B2GP-PLYP-D3(BJ)": 1.49, "CCSD(T)": 1.59}, {"member": "TiOI (X = I)", "ωB97M-V": 1.53, "PBE0-D3(BJ)": 1.64, "r²SCAN-D4": 1.72, "B2GP-PLYP-D3(BJ)": 1.53, "CCSD(T)": 1.63}, {"member": "TiO(OH) (X = OH, hydroxo)", "note": "The singlet of TiO(OH)⁻ lies too close to its triplet to be sure of its spin.", "ωB97M-V": 1.04, "PBE0-D3(BJ)": 1.17, "r²SCAN-D4": 1.22, "B2GP-PLYP-D3(BJ)": 1.07, "CCSD(T)": 1.19}], "agreement": {"margin": 0.05, "all methods": {"on_each_member's_sign": {"agree": 6, "disagree": 0}, "on_each_pair's_order": {"agree": 12, "disagree": 0, "too_close_to_tell": 3}}, "PBE0-D3(BJ) against ωB97M-V": {"on_each_member's_sign": {"agree": 6, "disagree": 0}, "on_each_pair's_order": {"agree": 12, "disagree": 0, "too_close_to_tell": 3}, "mean_difference": 0.13, "mean_absolute_difference_as_percent_of_the_mean_size": 10.0, "mean_absolute_difference_in_changes_between_members_as_percent_of_their_mean_size": 4.7}, "r²SCAN-D4 against ωB97M-V": {"on_each_member's_sign": {"agree": 6, "disagree": 0}, "on_each_pair's_order": {"agree": 12, "disagree": 0, "too_close_to_tell": 3}, "mean_difference": 0.198, "mean_absolute_difference_as_percent_of_the_mean_size": 15.2, "mean_absolute_difference_in_changes_between_members_as_percent_of_their_mean_size": 9.7}, "B2GP-PLYP-D3(BJ) against ωB97M-V": {"on_each_member's_sign": {"agree": 6, "disagree": 0}, "on_each_pair's_order": {"agree": 12, "disagree": 0, "too_close_to_tell": 3}, "mean_difference": 0.0217, "mean_absolute_difference_as_percent_of_the_mean_size": 1.7, "mean_absolute_difference_in_changes_between_members_as_percent_of_their_mean_size": 5.0}, "CCSD(T) against ωB97M-V": {"on_each_member's_sign": {"agree": 6, "disagree": 0}, "on_each_pair's_order": {"agree": 12, "disagree": 0, "too_close_to_tell": 3}, "mean_difference": 0.123, "mean_absolute_difference_as_percent_of_the_mean_size": 9.5, "mean_absolute_difference_in_changes_between_members_as_percent_of_their_mean_size": 7.3}}}, {"quantity": "the peak of the total cross section for ionisation by electrons, in Å²", "methods_and_checks": ["The binary-encounter-Bethe (BEB) model, on PySCF's Hartree–Fock orbitals with its threshold moved to DFT's ionisation energy, or on G₀W₀'s levels from ωB97X-D3(BJ). Both have core potentials beyond Ne. On 1 measured peak cross section of a transition metal's compound, BEB on Hartree–Fock's levels is off by 0.30 Å² (2.0%), but that is too few to judge."], "members": [{"member": "Ti(O)H (X = H)", "BEB on Hartree–Fock's levels": 6.14, "BEB on G₀W₀'s levels": 6.7}, {"member": "TiOF (X = F)", "note": "In r²SCAN-D4, TiOF slid away from the electronic state that it started in.", "BEB on Hartree–Fock's levels": 6.18, "BEB on G₀W₀'s levels": 7.08}, {"member": "TiOCl (X = Cl)", "BEB on Hartree–Fock's levels": 8.25, "BEB on G₀W₀'s levels": 9.21}, {"member": "TiOBr (X = Br)", "BEB on Hartree–Fock's levels": 9.13, "BEB on G₀W₀'s levels": 10.0}, {"member": "TiOI (X = I)", "BEB on Hartree–Fock's levels": 10.4, "BEB on G₀W₀'s levels": 11.2}, {"member": "TiO(OH) (X = OH, hydroxo)", "BEB on Hartree–Fock's levels": 7.25, "BEB on G₀W₀'s levels": 8.33}], "agreement": {"BEB on G₀W₀'s levels against BEB on Hartree–Fock's levels": {"on_each_member's_sign": {"agree": 6, "disagree": 0}, "on_each_pair's_order": {"agree": 15, "disagree": 0}, "mean_difference": 0.862, "mean_absolute_difference_as_percent_of_the_mean_size": 10.9, "mean_absolute_difference_in_changes_between_members_as_percent_of_their_mean_size": 10.0}}}]}